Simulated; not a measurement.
{"formula": "Ag2GeTe3", "space_group": "Cmc2_1", "property": "Seebeck coefficient against doping and temperature", "of": {"carriers": "holes"}, "method": {"name": "Boltzmann equation at a constant relaxation time, on r²SCAN's bands with spin–orbit coupling and without rVV10", "program": "The DFT code and BoltzTraP2 26.3.1", "known_error": "In our tests on six undoped semimetals at 300 K, it had the wrong sign in four, and missed the measured coefficients by 9 to 177 μV/K. In later tests with the DFT code on ScAs and WSi₂, whose bands overlap by over 1 eV, it had the right signs, and missed their small coefficients by up to 7 μV/K. In our tests on 18 doped crystals with gaps under 1 eV in r²SCAN, it missed 76 measured coefficients by 24 μV/K in the median, and nine in ten by under 100."}, "notes": ["BoltzTraP2 interpolated the bands from 175 k-points that symmetry leaves distinct, and misses further points near the edges by about 5 meV.", "The undoped values hang on the gap, and the coefficient above all on the assumption that electrons and holes have the same relaxation time.", "Each mass is that of one parabolic band with as many holes and the same conductivity or Seebeck coefficient. Those are of the holes alone, and count the undoped crystal's own among them.", "The values without an axis are for grains of all orientations side by side.", "While one sign of carrier conducts, the coefficient depends on how the relaxation time changes with energy, and not on its length. The second set of values has scattering in proportion to the density of states, which in doped crystals missed measurements by more, nearly always falling short, and sometimes had the wrong sign.", "Doping only moves the Fermi level in the static crystal's bands, which is crude at 10²¹ per cm³. Phonon drag and polarons are left out, and whether the crystal can be so doped or so heated isn't calculated.", "The remaining notes are on the crystal's structure and ground state.", "The ground state's two gaps alone don't show whether spin–orbit coupling has inverted the bands.", "r²SCAN+rVV10 puts Cu's and Ag's filled d levels too high, so such a compound's gap is typically 0.6 to 1.1 eV too narrow, and can close.", "With spin–orbit coupling a gap in r²SCAN+rVV10 is usually too narrow, unless the bands are inverted, so it needn't be nearer the real one than the gap without."], "caution": "Some of these results are doubtful; see the notes after them.", "values": {"net_doping_per_cm3": [1e+18, 1e+19, 1e+20, 1e+21], "seebeck_coefficient_microvolt_per_K": {"300 K": [277, 204, 97, 39], "600 K": [-36, 155, 176, 71], "900 K": [0, 37, 189, 97]}, "seebeck_coefficient_with_scattering_by_density_of_states_microvolt_per_K": {"300 K": [-153, 88, 31, 27], "600 K": [-138, -134, 33, 26], "900 K": [-92, -94, -46, 26]}, "seebeck_coefficient_by_axis_microvolt_per_K": {"a": {"300 K": [186, 244, 112, 28], "600 K": [-192, 26, 178, 57], "900 K": [-149, -115, 130, 89]}, "b": {"300 K": [301, 212, 108, 45], "600 K": [-8, 188, 192, 77], "900 K": [27, 66, 208, 99]}, "c": {"300 K": [282, 194, 88, 37], "600 K": [14, 176, 167, 70], "900 K": [51, 84, 192, 97]}}, "conductivity_over_relaxation_time_1e18_per_ohm_m_s": {"300 K": [0.084, 0.63, 4.2, 25], "600 K": [0.58, 0.69, 3.7, 24], "900 K": [1.9, 2.0, 3.6, 22]}, "conductivity_over_relaxation_time_by_axis_1e18_per_ohm_m_s": {"a": {"300 K": [0.027, 0.19, 1.7, 9.0], "600 K": [0.37, 0.33, 1.5, 8.6], "900 K": [1.3, 1.2, 1.5, 8.0]}, "b": {"300 K": [0.068, 0.52, 3.8, 28], "600 K": [0.47, 0.6, 3.6, 27], "900 K": [1.8, 1.8, 3.6, 25]}, "c": {"300 K": [0.16, 1.2, 7.0, 38], "600 K": [0.89, 1.1, 6.0, 36], "900 K": [2.8, 2.9, 5.6, 34]}}, "undoped_seebeck_coefficient_microvolt_per_K": {"300 K": -158, "600 K": -62, "900 K": -4}, "undoped_seebeck_coefficient_with_scattering_by_density_of_states_microvolt_per_K": {"300 K": -230, "600 K": -135, "900 K": -92}, "undoped_seebeck_coefficient_by_axis_microvolt_per_K": {"a": {"300 K": -265, "600 K": -211, "900 K": -153}, "b": {"300 K": -124, "600 K": -37, "900 K": 22}, "c": {"300 K": -133, "600 K": -11, "900 K": 47}}, "undoped_conductivity_over_relaxation_time_1e18_per_ohm_m_s": {"300 K": 0.069, "600 K": 0.59, "900 K": 1.9}, "undoped_conductivity_over_relaxation_time_by_axis_1e18_per_ohm_m_s": {"a": {"300 K": 0.042, "600 K": 0.39, "900 K": 1.3}, "b": {"300 K": 0.046, "600 K": 0.48, "900 K": 1.8}, "c": {"300 K": 0.12, "600 K": 0.89, "900 K": 2.7}}, "undoped_carriers_of_each_sign_per_cm3": {"300 K": 1.7e+17, "600 K": 5.1e+18, "900 K": 2.9e+19}, "fermi_level_below_the_valence_band_top_eV": {"300 K": [-0.05, 0.02, 0.12, 0.32], "600 K": [-0.09, -0.05, 0.08, 0.31], "900 K": [-0.08, -0.07, 0.03, 0.3]}, "conductivity_mass_in_electron_masses": {"300 K": [0.39, 0.45, 0.68, 1.1], "600 K": [0.63, 0.64, 0.76, 1.2], "900 K": [0.84, 0.85, 0.9, 1.3]}, "seebeck_mass_in_electron_masses": {"300 K": [0.42, 0.47, 0.75, 1.3], "600 K": [0.69, 0.7, 0.86, 1.2], "900 K": [0.91, 0.91, 0.98, 1.2]}, "highest_power_factor_over_relaxation_time_1e10_W_per_m_K2_s": {"300 K": 4.7, "600 K": 14, "900 K": 23}, "doping_at_that_power_factor_per_cm3": {"300 K": 5e+20, "600 K": 4e+20, "900 K": 5e+20}, "seebeck_coefficient_at_that_power_factor_microvolt_per_K": {"300 K": 55, "600 K": 108, "900 K": 133}, "with_a_coefficient_of_at_least_100_microvolt_per_K": {"highest_power_factor_over_relaxation_time_1e10_W_per_m_K2_s": {"300 K": 3.9}, "doping_at_that_power_factor_per_cm3": {"300 K": 9e+19}, "seebeck_coefficient_at_that_power_factor_microvolt_per_K": {"300 K": 101}}, "gap_of_these_bands_eV": 0.12}, "structure": {"cell": {"a": 13.237, "b": 7.665, "c": 7.277}, "sites": [["Ag", "8b", 0.1619, 0.1603, 0], ["Ge", "4a", 0, 0.3379, 0.4751], ["Te", "4a", 0, 0.3388, 0.8473], ["Te", "8b", 0.1621, 0.1807, 0.3775]], "relaxed_in": "r²SCAN+rVV10", "starting_structure": "a calculated one from the Alexandria database"}, "ground_state": {"method": "r²SCAN+rVV10", "program": "dft", "energy_above_hull_meV_per_atom": 19, "magnetic_order": "none"}, "notes_on_the_results": {"notes": ["The undoped crystal's own electrons and holes change the coefficient by 10 μV/K or more up to 10¹⁸ per cm³ at 300 K, up to 10¹⁹ at 600 K and up to 10²⁰ at 900 K, and the second set's often at heavier doping and lower temperature too. Those values, of which some even have their sign reversed, hang on the gap, and on giving electrons and holes the same relaxation time. r²SCAN usually makes a gap too narrow. HSE06 gives these bands a gap of 0.44 eV.", "The bands have a gap of 0.12 eV, against a gap of 0.32 eV without spin–orbit coupling. A narrow gap or an overlap can change much with the method, and these results with it.", "Within 0.3 eV of their top, the valence bands have maxima at a point near k = (0.03, 0.03, 0) (2 valleys, in one spin–orbit branch), at a point near k = (1, 0.23, 0) (2 valleys, in one spin–orbit branch, 0.21 eV lower) and at a point near k = (1, 0.23, 0) (2 valleys, in one spin–orbit branch, 0.25 eV lower). Here k is in the reciprocal axes of the conventional cell. Valleys with a barrier of under 15 meV between them count as one. Where the coupling parts the spins, a valley that is named for a point may lie beside it.", "The highest power factor is sought among the dopings of 10¹⁷ to 10²¹ per cm³ that give the coefficient the carriers' own sign, and leave the Fermi level within 0.5 eV of the gap. At 300 K its coefficient is under 100 μV/K in size, so the carriers' own conduction of heat would leave a poor thermoelectric.", "The remaining notes are on the crystal's structure and ground state.", "Another structure of this formula, one from our own calculations in space group Cc, lies 6 meV per atom below the crystal."]}, "run_times": {"this_property": ["r²SCAN single point, 2 runs (12 atoms): 21 s (36 k-points) and 44 s (5×5×5 k-mesh) on 4 vCPUs (AMD EPYC).", "r²SCAN single point with band energies (12 atoms, 72 k-points, bands at 76 k-points): 26 s on 16 vCPUs (AMD EPYC).", "r²SCAN single point with band energies, 2 runs (12 atoms, 72 k-points): 24 s (bands at 7 k-points) and 32 s (bands at 11 k-points) on 4 vCPUs (AMD EPYC).", "r²SCAN+SOC single point with band energies, 4 runs (12 atoms, 60 k-points): from 39 s (bands at 21 k-points) to 59 s (bands at 27 k-points) on 16 vCPUs, summing to 3.4 min.", "BoltzTraP2, band interpolation and Boltzmann transport (12 atoms, 14 bands, 175 irreducible k-points): 13 s on 4 vCPUs (AMD EPYC).", "BoltzTraP2, band interpolation and search for valleys (12 atoms, 14 bands, 175 irreducible k-points): 10 s on 4 vCPUs (AMD EPYC).", "Together these used 71 vCPU-minutes."]}}